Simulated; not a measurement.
{"formula": "HfCu5Zn7", "space_group": "Imm2", "property": "relaxed structure and formation energy", "method": {"name": "r²SCAN", "program": "dft", "known_error": "On alloys and other crystals with few anions or none in our tests, it missed measured formation enthalpies by 0.05 eV per atom and volumes by 1.5% on average. Its competing phases and elements may have used any of our builds. Put on one zero, their energies agreed within 0.13 meV per atom in nine of ten, but about one magnetic run in fifty ended in another state."}, "notes": ["A learned potential took the relaxation's first steps, and DFT finished it. No distortion of lower symmetry was looked for, except any that an order of spins or orbitals brings, so the crystal may be unstable against one.", "The values with spin–orbit coupling rest on a further run, with no atom moved. All the others leave it out.", "The hull is built from a list of measured and predicted phases of these elements, in the same method. Most of those were relaxed by a learned potential and then loosely by DFT, which in a few left the potential's cell as it was.", "In our tests the cohesive energies of 22 transition metals missed by 0.4 eV per atom on average, and a compound carries its elements' errors in proportion.", "The states at the Fermi level are averaged over about 0.1 eV.", "A label such as Cu1 counts that element's sites, in the structure's order.", "The formation energy is relative to hcp Hf, fcc Cu and hcp Zn.", "Our list of phases has no other structure of this formula, so none was compared."], "values": {"formation_energy_eV_per_atom": -0.142, "energy_above_hull_meV_per_atom": 20, "cohesive_energy_eV_per_atom": 2.92, "band_gap_eV": 0.0, "states_at_fermi_level_per_eV_per_atom": 0.42, "unenhanced_sommerfeld_coefficient_mJ_per_K2_per_mol_of_atoms": 0.98, "density_g_per_cm3": 9.04, "volume_Å3_per_atom": 13.48, "magnetic_order": "none", "formation_energy_with_spin_orbit_eV_per_atom": -0.141, "band_gap_with_spin_orbit_eV": 0.0, "states_at_fermi_level_with_spin_orbit_per_eV_per_atom": 0.42, "dimensions_of_bonding": 3, "is_polar": true, "nearest_neighbours_Å": {"Cu–Cu": 2.42, "Cu–Zn": 2.45, "Hf–Zn": 2.88}, "neighbours": {"Hf": "10 Zn at 2.88 to 3.07 Å and 10 Cu (2 at 3.00, 4 at 3.19 and 4 at 3.29 Å)", "Cu1": "4 Cu at 2.47 Å, 6 Zn (2 at 2.52, 2 at 2.67 and 2 at 2.71 Å) and 2 Hf at 3.00 Å [distorted icosahedron]", "Cu2": "3 Cu (1 at 2.42, 1 at 2.44 and 1 at 2.47 Å), 7 Zn at 2.45 to 2.60 Å and 2 Hf at 3.19 and 3.29 Å [icosahedron]", "Zn1": "4 Cu at 2.58 Å, 9 Zn at 2.64 to 3.08 Å and 1 Hf at 2.96 Å", "Zn2": "6 Cu (4 at 2.58 and 2 at 2.67 Å), 7 Zn (1 at 2.64, 2 at 2.82 and 4 at 3.03 Å) and 1 Hf at 2.88 Å", "Zn3": "4 Cu at 2.47 Å, 6 Zn (2 at 2.54, 2 at 2.66 and 2 at 2.78 Å) and 2 Hf at 3.07 Å [distorted icosahedron]", "Zn4": "5 Cu (2 at 2.45, 2 at 2.49 and 1 at 2.52 Å), 5 Zn at 2.54 to 2.83 Å and 2 Hf at 3.00 Å [distorted icosahedron]", "Zn5": "5 Cu (2 at 2.55, 2 at 2.60 and 1 at 2.71 Å), 8 Zn at 2.61 to 3.08 Å and 1 Hf at 2.96 Å"}, "lowest_mixture_of_other_formulas": [{"formula": "Cu5Zn8", "space_group": "I-43m", "share_of_atoms": 0.602, "formation_energy_eV_per_atom": -0.126, "structure_is_from": "the Materials Project"}, {"formula": "Hf6Cu7Zn16", "space_group": "Fm-3m", "share_of_atoms": 0.264, "formation_energy_eV_per_atom": -0.238, "structure_is_from": "the Materials Project"}, {"formula": "HfCu4Zn", "space_group": "F-43m", "share_of_atoms": 0.134, "formation_energy_eV_per_atom": -0.169, "structure_is_from": "OQMD"}], "energy_above_that_mixture_meV_per_atom": 20}, "structure": {"cell": {"a": 4.853, "b": 8.525, "c": 8.47}, "sites": [["Hf", "2a", 0, 0, 0], ["Cu", "2b", 0, 0.5, 0.2926], ["Cu", "8e", 0.2489, 0.2495, 0.7589], ["Zn", "2a", 0, 0, 0.3493], ["Zn", "2a", 0, 0, 0.6606], ["Zn", "2b", 0, 0.5, 0.7219], ["Zn", "4d", 0, 0.2935, 0.5062], ["Zn", "4d", 0, 0.3469, 0.0122]], "relaxed_in": "r²SCAN", "before_relaxation": {"source": "a calculated one from the Alexandria database", "space_group": "Imm2", "cell": {"a": 4.927, "b": 8.665, "c": 8.574}, "sites": [["Hf", "2a", 0, 0, 0], ["Cu", "2b", 0, 0.5, 0.2926], ["Cu", "8e", 0.2485, 0.2493, 0.7605], ["Zn", "2a", 0, 0, 0.3482], ["Zn", "2a", 0, 0, 0.6621], ["Zn", "2b", 0, 0.5, 0.7226], ["Zn", "4d", 0, 0.2962, 0.5073], ["Zn", "4d", 0, 0.3453, 0.0138]]}}, "notes_on_the_results": {"notes": ["The relaxed crystal is itself among the listed phases, one from Alexandria.", "No lower state came from starting with parallel or opposed spins."]}, "run_times": {"relaxation_and_ground_state": ["The learned potential PET-MAD, first guess at the structure, which DFT may not use (13 atoms): 12 s on 4 vCPUs (Intel Xeon).", "r²SCAN single point, 6 runs (13 atoms): from 31 s (180 k-points, light settings) to 91 s (180 k-points, spin-polarised, light settings) on 4 vCPUs (Intel Xeon), summing to 5.0 min.", "r²SCAN single point, 4 runs: from 23 s (13 atoms, 500 k-points) to 62 s (26 atoms, 128 k-points, spin-polarised, light settings) on 16 vCPUs, summing to 2.8 min.", "r²SCAN relaxation (13 atoms, 256 k-points, 5 steps): 13 s on 16 vCPUs (AMD EPYC).", "r²SCAN single point with band energies (13 atoms, 256 k-points, bands at 228 k-points): 25 s on 16 vCPUs (AMD EPYC).", "r²SCAN single point with density of states (13 atoms, 144 k-points, 1,152-point k-mesh for the density of states): 11 s on 16 vCPUs (AMD EPYC).", "r²SCAN+SOC single point with density of states (13 atoms, 144 k-points, 1,152-point k-mesh for the density of states): 60 s on 16 vCPUs (AMD EPYC).", "Together these used 94 vCPU-minutes."]}}